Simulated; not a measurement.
{"formula": "Co4(C2O4)(PO4)2·2H2O", "space_group": "P2_1/c", "property": "electric field gradients and quadrupole couplings", "method": {"name": "r²SCAN+U+rVV10 (U = 2.3 eV on Co)", "program": "dft", "known_error": "In our tests on 74 crystals, none a known magnet or with a U, 83 quadrupole couplings lay typically 10% from the measured ones, but small ones can be far off, and in four salts with nearly degenerate d orbitals Fe's Mössbauer splittings were mostly 1.6 to 3 times too large."}, "notes": ["The gradients are for atoms at rest. Vzz is the tensor's principal value of largest size. A coupling is the size of eQVzz/h, for the isotope's tabulated quadrupole moment Q (Stone, IAEA, INDC(NDS)-0833, 2021). A site's number counts its element's sites in the structure's order.", "The gradients are those of the magnetic state, whose order, uneven filling of the orbitals or slight distortion can give a site a gradient or an asymmetry that the structure's symmetry forbids. Where it makes a site's atoms differ, the largest is given. An NQR line leaves out the hyperfine field of that order, which would split it.", "Our tests had no ²H. Where water or a CH₃, NH₃ or NH₄ group turns, a measured coupling is an average, and can be far smaller.", "The remaining notes are on the crystal's structure and ground state.", "In our tests on oxides, the gap in r²SCAN with a U missed measured ones by 0.5 eV on average, and was about as often too wide as too narrow.", "r²SCAN+U+rVV10 can choose the wrong magnetic order, or give one to a crystal that really has none."], "caution": "Some of these results are doubtful; see the notes after them.", "values": {"sites": {"Co1": {"Vzz_1e21_V_per_m2": -9.17, "asymmetry": 0.3, "Vzz_axis": "at 51° to its shortest bond (to O)", "isotope": "59Co", "quadrupole_coupling_size_MHz": 93.1, "highest_NQR_line_MHz": 19.8}, "Co2": {"Vzz_1e21_V_per_m2": -9.5, "asymmetry": 0.6, "Vzz_axis": "at 56° to its shortest bond (to O)", "isotope": "59Co", "quadrupole_coupling_size_MHz": 96.4, "highest_NQR_line_MHz": 19.9}, "H1": {"Vzz_1e21_V_per_m2": 3.03, "asymmetry": 0.09, "isotope": "2H", "quadrupole_coupling_size_MHz": 0.21, "highest_NQR_line_MHz": 0.162}, "H2": {"Vzz_1e21_V_per_m2": 3.3, "asymmetry": 0.11, "isotope": "2H", "quadrupole_coupling_size_MHz": 0.228, "highest_NQR_line_MHz": 0.177}, "C": {"Vzz_1e21_V_per_m2": 3.76, "asymmetry": 0.37}, "P": {"Vzz_1e21_V_per_m2": 2.15, "asymmetry": 0.79}, "O1": {"Vzz_1e21_V_per_m2": 7.63, "asymmetry": 0.52, "isotope": "17O", "quadrupole_coupling_size_MHz": 4.72, "highest_NQR_line_MHz": 1.35}, "O2": {"Vzz_1e21_V_per_m2": 7.4, "asymmetry": 0.65, "isotope": "17O", "quadrupole_coupling_size_MHz": 4.58, "highest_NQR_line_MHz": 1.28}, "O3": {"Vzz_1e21_V_per_m2": 8.62, "asymmetry": 0.51, "isotope": "17O", "quadrupole_coupling_size_MHz": 5.34, "highest_NQR_line_MHz": 1.53}, "O4": {"Vzz_1e21_V_per_m2": -11.4, "asymmetry": 0.76, "isotope": "17O", "quadrupole_coupling_size_MHz": 7.06, "highest_NQR_line_MHz": 1.95}, "O5": {"Vzz_1e21_V_per_m2": 9.8, "asymmetry": 0.87, "isotope": "17O", "quadrupole_coupling_size_MHz": 6.07, "highest_NQR_line_MHz": 1.64}, "O6": {"Vzz_1e21_V_per_m2": 8.22, "asymmetry": 0.68, "isotope": "17O", "quadrupole_coupling_size_MHz": 5.09, "highest_NQR_line_MHz": 1.42}, "O7": {"Vzz_1e21_V_per_m2": -10.5, "asymmetry": 0.75, "isotope": "17O", "quadrupole_coupling_size_MHz": 6.5, "highest_NQR_line_MHz": 1.79}}}, "structure": {"cell": {"a": 7.822, "b": 4.757, "c": 15.298, "beta": 115.88}, "sites": [["Co", "4e", 0.0678, 0.0322, 0.3603], ["Co", "4e", 0.3877, 0.5299, 0.3026], ["H", "4e", 0.1341, 0.7362, 0.5161], ["H", "4e", 0.2901, 0.5268, 0.035], ["C", "4e", 0.432, 0.1236, 0.9926], ["P", "4e", 0.188, 0.5275, 0.6867], ["O", "4e", 0.0357, 0.6387, 0.5905], ["O", "4e", 0.1444, 0.6732, 0.767], ["O", "4e", 0.1847, 0.2056, 0.6919], ["O", "4e", 0.2109, 0.6682, 0.9879], ["O", "4e", 0.3314, 0.1994, 0.9058], ["O", "4e", 0.3879, 0.6406, 0.7092], ["O", "4e", 0.4325, 0.2322, 0.0671]], "relaxed_in": "r²SCAN+U+rVV10 (U = 2.3 eV on Co)", "starting_structure": "a measured one from the Crystallography Open Database"}, "ground_state": {"method": "r²SCAN+U+rVV10", "program": "dft", "energy_above_hull_meV_per_atom": 36, "magnetic_order": "antiferromagnetic"}, "notes_on_the_results": {"notes": ["By Löwdin's projections, Co1's d orbitals hold 7.22 electrons, and dxy + dx²−y² − (dxz + dyz)/2 − dz² is −0.38, with z along the axis of Vzz; Co2's d orbitals hold 7.22 electrons, and dxy + dx²−y² − (dxz + dyz)/2 − dz² is −0.33, with z along the axis of Vzz. These counts move charge from anions to cations, so they compare only between sites with like neighbours, and to about 0.03 electron. A positive imbalance makes Vzz more positive, but uneven p orbitals, which aren't counted, often outweigh it.", "Where the asymmetry is near 1, Vzz's sign and axis say little.", "The remaining notes are on the crystal's structure and ground state.", "The electrons with a U may settle in several states, and this is the lowest that a search found in this cell."]}, "run_times": {"this_property": ["r²SCAN+U+rVV10 single point with electric field gradients (52 atoms, 80 k-points, spin-polarised): 3.3 min on 16 vCPUs (AMD EPYC).", "r²SCAN+U+rVV10 single point (52 atoms, 80 k-points, spin-polarised): 3.8 min on 16 vCPUs (AMD EPYC).", "Together these used 1.9 vCPU-hours."]}}